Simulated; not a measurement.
{"formula": "RbScW2O8", "space_group": "P-3m1", "property": "spin–orbit splittings at the band edges", "method": {"name": "r²SCAN with spin–orbit coupling", "program": "dft", "known_error": "In our tests on 11 semiconductors with no atom heavier than tellurium, r²SCAN's split-off energies were typically 5% under the measured ones (in Carrier and Wei, arXiv:cond-mat/0403409), while its gaps are usually too narrow, and its spin splittings have had only one test against measurement (Sakano et al., arXiv:1205.3005)."}, "notes": ["The bands, and so the gap, were made self-consistent with spin–orbit coupling, with no atom moved.", "The crystal has an inversion, which with time reversal keeps every level twofold, so no band's spins are split.", "The remaining notes are on the crystal's structure and ground state.", "In a wide-gap oxide of Ti, V, Nb, Ta, Mo or W, the gap in r²SCAN is typically 0 to 15% below the measured edge of absorption, by our tests."], "values": {"r²SCAN_gap_without_the_coupling_eV": 4.6, "r²SCAN_gap_with_the_coupling_eV": 4.54, "valence_top_at": "M", "conduction_bottom_at": "Γ", "valence_spin_splitting_meV": 0, "valence_spin_splitting_coefficient_α_eV_Å": 0, "conduction_spin_splitting_meV": 0, "conduction_spin_splitting_coefficient_α_eV_Å": 0}, "structure": {"cell": {"a": 5.833, "c": 7.541}, "sites": [["Rb", "1a", 0, 0, 0], ["Sc", "1b", 0, 0, 0.5], ["W", "2d", "1/3", "2/3", 0.2591], ["O", "2d", "1/3", "2/3", 0.0286], ["O", "6i", 0.1654, 0.8346, 0.3341]], "relaxed_in": "r²SCAN", "starting_structure": "a calculated one from the Materials Project"}, "ground_state": {"method": "r²SCAN", "program": "dft", "energy_above_hull_meV_per_atom": 6, "magnetic_order": "none"}, "notes_on_the_results": {"notes": ["Without the coupling, neither edge is a threefold level that lies clear of the other bands, so no split-off energy is given.", "The remaining notes are on the crystal's structure and ground state.", "The crystal lies 6 meV per atom above another structure of this formula, one from the Materials Project in space group C2/c."]}, "run_times": {"this_property": ["r²SCAN+SOC single point with band energies (12 atoms, 48 k-points, with a search for the band edges over many further k-points): 12 s on 16 vCPUs (AMD EPYC)."]}}